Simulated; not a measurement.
{"formula": "SrMgZnF6", "space_group": "P-31c", "property": "relaxed structure and formation energy", "method": {"name": "r²SCAN", "program": "dft", "known_error": "On oxides and halides in our tests, it missed measured formation enthalpies by 0.07 eV per atom and volumes by 1% on average. Its competing phases and elements may have used any of our builds. Put on one zero, their energies agreed within 0.13 meV per atom in nine of ten, but about one magnetic run in fifty ended in another state."}, "notes": ["A learned potential took the relaxation's first steps, and DFT finished it. No distortion of lower symmetry was looked for, except any that an order of spins or orbitals brings, so the crystal may be unstable against one.", "The hull is built from a list of measured and predicted phases of these elements, in the same method. Most of those were relaxed by a learned potential and then loosely by DFT, which in a few left the potential's cell as it was.", "The formation energy is relative to fcc Sr (ferromagnetic in r²SCAN, unlike the real metal; the moments lower that metal by about 8 meV per Sr atom), hcp Mg, hcp Zn and F₂ molecules.", "Our list of phases has no other structure of this formula, so none was compared.", "The gap of a halide in r²SCAN is typically 25 to 35% too narrow, by our tests."], "structure": {"cell": {"a": 5.268, "c": 10.397}, "sites": [["Sr", "2b", 0, 0, 0], ["Mg", "2c", "1/3", "2/3", 0.25], ["Zn", "2d", "2/3", "1/3", 0.25], ["F", "12i", 0.0065, 0.3696, 0.1439]], "relaxed_in": "r²SCAN", "before_relaxation": {"source": "a calculated one from the Alexandria database", "space_group": "P-31c", "cell": {"a": 5.361, "c": 10.477}, "sites": [["Sr", "2b", 0, 0, 0], ["Mg", "2c", "1/3", "2/3", 0.25], ["Zn", "2d", "2/3", "1/3", 0.25], ["F", "12i", 0.0075, 0.369, 0.1434]]}}, "values": {"formation_energy_eV_per_atom": -3.538, "energy_above_hull_meV_per_atom": 17, "cohesive_energy_eV_per_atom": 4.68, "band_gap_eV": 6.14, "gap_is_direct": true, "least_direct_gap_eV": 6.14, "density_g_per_cm3": 3.87, "volume_Å3_per_atom": 13.88, "magnetic_order": "none", "dimensions_of_bonding": 3, "is_polar": false, "nearest_neighbours_Å": {"Mg–F": 1.98, "Zn–F": 2.03, "Sr–F": 2.44}, "neighbours": {"Sr": "6 F at 2.44 Å [SrF₆ octahedron, angles 86 to 94°]", "Mg": "6 F at 1.98 Å [MgF₆ octahedron, angles 83 to 94°]", "Zn": "6 F at 2.03 Å [ZnF₆ octahedron, angles 80 to 94°]", "F": "1 Mg at 1.98 Å, 1 Zn at 2.03 Å and 1 Sr at 2.44 Å"}, "shortest_distances_of_other_pairs_Å": {"Mg–Zn": 3.04}, "lowest_mixture_of_other_formulas": [{"formula": "MgF2", "space_group": "P4_2/mnm", "share_of_atoms": 0.333, "formation_energy_eV_per_atom": -3.835, "structure_is_from": "the Materials Project"}, {"formula": "SrF2", "space_group": "Fm-3m", "share_of_atoms": 0.333, "formation_energy_eV_per_atom": -4.24, "structure_is_from": "the Materials Project"}, {"formula": "ZnF2", "space_group": "P4_2/mnm", "share_of_atoms": 0.333, "formation_energy_eV_per_atom": -2.591, "structure_is_from": "the Materials Project"}], "energy_above_that_mixture_meV_per_atom": 17}, "notes_on_the_results": {"notes": ["Through its 6 F, Sr shares corners with 6 Mg and 6 Zn. Through its 6 F, Mg shares edges with 3 Zn, and corners with 6 Sr. Through its 6 F, Zn shares edges with 3 Mg, and corners with 6 Sr.", "No moments survive from a start with parallel spins.", "The band gap is direct, at Γ."]}, "run_times": {"relaxation_and_ground_state": ["The learned potential PET-MAD, first guess at the structure, which DFT may not use (18 atoms): 17 s on 4 vCPUs (AMD EPYC).", "r²SCAN single point, 2 runs (18 atoms): 11 s (48 k-points, spin-polarised) and 17 s (196 k-points) on 4 vCPUs (AMD EPYC).", "r²SCAN relaxation (18 atoms, 48 k-points, 4 steps): 10 s on 4 vCPUs (AMD EPYC).", "r²SCAN single point with band energies, 2 runs (18 atoms, 48 k-points): 10 s (bands at 15 k-points) and 19 s (bands at 35 k-points) on 4 vCPUs (AMD EPYC).", "Together these used 5.6 vCPU-minutes."]}}